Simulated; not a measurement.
{"material": "In(101) on Sr-ended SrHfO₃(101) (orthorhombic perovskite structure)", "family": "metal films on oxides and halides", "design": {"metal": "In(101)", "substrate": "SrHfO3(101):Sr"}, "interface": "In(101) on Sr-ended SrHfO₃(101) (orthorhombic perovskite structure)", "metal_structure": "body-centred tetragonal", "model": "A clean film on a clean face, at 0 K. It is strained to a common cell with at least six of its atoms to a layer, and never to a smaller one or a multiple of that, even where the two lattices match, so it usually meets the face at many different sites. The work of adhesion is the work to part them, or twice the metal's surface energy if that is less. The contact angle follows from it by the Young–Dupré equation.", "method": "r²SCAN+rVV10 with PAW at 450 eV, in the DFT code. The learned potential PET-MAD searched for the face's reconstruction and the film's placing, and DFT relaxed the lowest that it found, with the ceramic's lower half held and the film's outer layers rigid. There is no dipole correction. Each material's crystal and surface energy, and an insulator's band edges, were calculated once beforehand, and aren't among this design's timed runs.", "check_against_measurements": {"summary": "The work of adhesion was compared with published wetting, mostly read at second hand (Harding 1970, Ogino 1973, Li 1992, Gladkikh 2015, and others). Nearly all is of liquid drops, whose works were divided by 0.78, the median ratio of the liquids' measured tensions to the calculated surface energies. On 46 pairs, changes were 0.73 J/m² off, against 0.84 for predicting none, but changes of substrate alone were no better than predicting none, and Fe, Co and Ni on silica came out about 1 J/m² too low. So the least change is supported only for a change of metal. A single contact angle, fitted to all pairs, does better, at 0.60. Pairs that reacted in the laboratory were left out, though some are allowed here, such as Ti on MgO. The angle was not scored, and the height and the barrier are unchecked. Three pairs that were found later, on Y₂O₃ and BaTiO₃, were missed by 0.4 to 0.6 J/m², and leave those figures nearly as they are. Only 16 of the listed crystals were compared, so the rest are unchecked, as are films of Sb, Bi and compounds.", "properties": {"work of adhesion": {"bar": "missed, with an error in a change of 0.73 J/m² where at most 0.45 was allowed, and 73% of signs right where 80% were needed", "least_change_taken_as_resolved": "0.8 J/m²"}}, "failed": {"a work of adhesion's change between two substrates": "an error in a change of 0.68 J/m², against a bar of 0.45 and 0.60 for predicting no change"}}, "warnings": ["This face's ending names its highest atoms, or an ionic crystal's highest cation, which needn't make up its whole outer plane."], "caution": "Some of these results are doubtful; see the notes after them.", "work_of_adhesion_J_per_m2": 0.77, "work_to_part_J_per_m2": 0.77, "work_to_part_before_sides_relax_J_per_m2": 1.02, "work_to_part_by_PET_MAD_J_per_m2": 0.53, "given_back_as_sides_relax_J_per_m2": {"film": 0.19, "ceramic": 0.05}, "contact_angle_degrees": 61, "metal_surface_energy_J_per_m2": 0.52, "ceramic_surface_energy_mean_of_both_faces_J_per_m2": 1.5, "first_layer_above_highest_ceramic_atom_angstrom": 2.76, "first_layer_to_nearest_ceramic_atom": {"In–O": {"least_angstrom": 2.28, "mean_angstrom": 3.19, "film_atoms": 14, "film_atoms_near_the_least": 6, "near_means_within_angstrom": 0.35}, "In–Hf": {"least_angstrom": 4.28, "mean_angstrom": 5.07, "film_atoms": 14, "film_atoms_near_the_least": 6, "near_means_within_angstrom": 0.35}, "In–Sr": {"least_angstrom": 3.39, "mean_angstrom": 3.49, "film_atoms": 14, "film_atoms_near_the_least": 14, "near_means_within_angstrom": 0.35}}, "in_the_top_angstrom_of_a_cell_of_the_bare_face": "4 O and 4 Sr", "area_angstrom2": 132.8, "film_principal_strains": [0.0538, -0.0526], "angle_as_laid_between_film_shortest_in_plane_bond_and_face_shortest_repeat_degrees": 21.8, "k_mesh": [3, 2, 1], "electron_barrier_with_HSE06_edges_eV": 2.26, "ceramic_HSE06_gap_on_its_mesh_eV": 5.88, "barrier_range_over_the_middle_atoms_eV": 0.29, "barrier_definition": "The bulk's HSE06 conduction edge, lined up on the electrostatic potential at the slab's middle atoms, less the slab's r²SCAN+rVV10 Fermi level. The range is the span of those atoms' line-ups. That span is between single sites of a thin, relaxed slab, and isn't the mean's error. In 173 test designs the innermost atoms alone moved the mean by at most about 0.25 eV.", "bulk_HSE06_and_r2SCAN_edges_seconds_on_16_CPUs": 79, "crystals": ["SrHfO₃ is indexed in Pnma, with a = 5.781 Å, b = 8.139 Å, c = 5.754 Å, as DFT relaxed it. It started from the Materials Project's entry mp-3378, which PET-MAD relaxed first."], "structure_relaxed_by_PET_MAD": {"cell_angstrom": [[-8.156, 0.0, 0.0], [0.0, -16.279, 0.0], [0.0, 0.0, 32.746]], "elements": ["O", "O", "O", "O", "O", "O", "O", "O", "Hf", "Hf", "Hf", "Hf", "Hf", "Hf", "Hf", "Hf", "O", "O", "O", "O", "O", "O", "O", "O", "Sr", "Sr", "Sr", "Sr", "O", "O", "O", "O", "O", "O", "O", "O", "Sr", "Sr", "Sr", "Sr", "O", "O", "O", "O", "O", "O", "O", "O", "Hf", "Hf", "Hf", "Hf", "Hf", "Hf", "Hf", "Hf", "O", "O", "O", "O", "O", "O", "O", "O", "Sr", "Sr", "Sr", "Sr", "O", "O", "O", "O", "O", "O", "O", "O", "Sr", "Sr", "Sr", "Sr", "O", "O", "O", "O", "O", "O", "O", "O", "Hf", "Hf", "Hf", "Hf", "Hf", "Hf", "Hf", "Hf", "O", "O", "O", "O", "O", "O", "O", "O", "Sr", "Sr", "Sr", "Sr", "O", "O", "O", "O", "O", "O", "O", "O", "Sr", "Sr", "Sr", "Sr", "In", "In", "In", "In", "In", "In", "In", "In", "In", "In", "In", "In", "In", "In", "In", "In", "In", "In", "In", "In", "In", "In", "In", "In", "In", "In", "In", "In", "In", "In", "In", "In", "In", "In", "In", "In", "In", "In", "In", "In", "In", "In", "In", "In", "In", "In", "In", "In", "In", "In", "In", "In", "In", "In", "In", "In"], "positions_angstrom": [[-6.122, -6.101, 5.5], [-6.122, -14.24, 5.5], [-4.033, -4.011, 5.71], [-4.033, -12.15, 5.71], [-4.033, -0.052, 5.711], [-4.033, -8.192, 5.711], [-1.865, -2.032, 5.634], [-1.865, -10.171, 5.634], [-6.05, -8.076, 5.914], [-6.05, -16.215, 5.914], [-2.015, -8.168, 5.94], [-2.015, -0.028, 5.94], [-2.015, -4.036, 5.939], [-2.015, -12.176, 5.939], [-6.05, -4.127, 5.914], [-6.05, -12.266, 5.914], [-2.011, -6.102, 6.118], [-2.011, -14.241, 6.118], [-8.111, -8.092, 6.132], [-8.111, -16.231, 6.132], [-8.111, -4.111, 6.132], [-8.111, -12.25, 6.132], [-6.13, -2.032, 6.062], [-6.13, -10.171, 6.062], [-4.105, -2.033, 7.646], [-4.105, -10.172, 7.646], [-8.143, -2.033, 7.68], [-8.143, -10.172, 7.68], [-5.843, -4.383, 7.849], [-5.843, -12.522, 7.849], [-5.844, -7.82, 7.849], [-5.844, -15.959, 7.849], [-2.254, -0.288, 7.866], [-2.254, -8.427, 7.866], [-2.255, -3.78, 7.866], [-2.255, -11.919, 7.866], [-8.049, -6.101, 7.774], [-8.049, -14.241, 7.774], [-3.907, -6.102, 7.86], [-3.907, -14.242, 7.86], [-1.764, -6.104, 9.518], [-1.764, -14.243, 9.518], [-8.105, -3.754, 9.659], [-8.105, -11.894, 9.659], [-8.106, -0.316, 9.66], [-8.106, -8.455, 9.66], [-5.722, -2.034, 9.631], [-5.722, -10.173, 9.631], [-1.977, -8.132, 9.923], [-1.977, -16.271, 9.923], [-6.075, -8.134, 9.916], [-6.075, -16.273, 9.916], [-6.074, -4.074, 9.916], [-6.074, -12.213, 9.916], [-1.978, -4.076, 9.923], [-1.978, -12.216, 9.923], [-6.416, -6.104, 10.115], [-6.416, -14.244, 10.115], [-4.029, -7.838, 10.154], [-4.029, -15.977, 10.154], [-4.029, -4.371, 10.154], [-4.029, -12.51, 10.154], [-2.215, -2.035, 10.237], [-2.215, -10.174, 10.237], [-0.02, -2.033, 11.771], [-0.023, -10.173, 11.79], [-4.142, -2.015, 11.816], [-4.136, -10.177, 11.838], [-1.736, -4.393, 11.936], [-1.712, -12.5, 11.965], [-1.727, -7.842, 11.961], [-1.736, -15.969, 11.951], [-6.289, -0.313, 11.939], [-6.268, -8.44, 11.971], [-6.318, -3.784, 11.959], [-6.294, -11.895, 11.972], [-3.906, -6.089, 11.988], [-3.9, -14.26, 11.987], [-8.02, -6.091, 12.045], [-8.002, -14.254, 12.063], [-5.789, -6.097, 13.727], [-5.78, -14.233, 13.665], [-4.033, -3.736, 13.726], [-3.993, -11.869, 13.794], [-3.996, -0.344, 13.78], [-3.986, -8.481, 13.817], [-1.572, -2.026, 13.744], [-1.596, -10.177, 13.8], [-6.024, -8.152, 14.03], [-6.054, -0.027, 14.024], [-6.059, -4.034, 14.006], [-6.028, -12.209, 14.029], [-1.954, -8.129, 14.016], [-1.954, -16.289, 14.009], [-2.003, -4.05, 14.009], [-1.961, -12.236, 14.022], [-2.315, -6.104, 14.207], [-2.34, -14.248, 14.185], [-8.062, -7.838, 14.214], [-8.083, -15.912, 14.198], [-8.097, -4.37, 14.239], [-8.07, -12.519, 14.299], [-6.333, -2.038, 14.39], [-6.256, -10.173, 14.415], [-4.12, -1.989, 15.901], [-4.014, -10.155, 15.863], [-0.21, -2.163, 15.95], [-0.108, -10.234, 15.862], [-5.838, -4.336, 16.081], [-5.794, -12.546, 16.088], [-5.817, -7.793, 16.084], [-5.805, -15.939, 15.981], [-2.122, -0.296, 16.069], [-2.056, -8.396, 16.085], [-2.244, -3.734, 15.982], [-2.151, -11.906, 16.074], [-7.875, -6.094, 15.942], [-7.762, -14.336, 16.07], [-3.974, -6.005, 16.027], [-4.017, -14.328, 15.971], [-7.975, -10.54, 19.251], [-10.423, -12.224, 18.311], [-10.285, -16.52, 18.392], [-8.667, -21.456, 19.194], [-9.775, -24.363, 18.302], [-13.842, -12.418, 18.398], [-13.141, -15.39, 19.192], [-10.995, -19.498, 18.957], [-12.058, -22.498, 19.454], [-12.087, -26.123, 19.371], [-8.432, -14.246, 19.459], [-7.265, -17.557, 19.17], [-5.933, -20.311, 18.372], [-14.359, -24.299, 18.33], [-6.944, -13.221, 21.861], [-9.434, -15.857, 21.826], [-8.604, -18.929, 21.675], [-8.168, -22.625, 21.824], [-7.474, -25.755, 21.884], [-12.012, -14.152, 21.752], [-11.708, -17.949, 21.684], [-10.925, -21.071, 21.878], [-10.458, -24.797, 21.746], [-9.792, -11.875, 21.703], [-6.257, -16.44, 21.856], [-13.998, -20.273, 21.697], [-13.375, -23.659, 21.864], [-12.899, -27.372, 21.865], [-6.168, -10.499, 24.547], [-8.499, -12.824, 24.547], [-7.916, -16.312, 24.547], [-7.333, -19.801, 24.547], [-6.751, -23.289, 24.547], [-11.412, -11.662, 24.547], [-10.829, -15.15, 24.547], [-10.246, -18.638, 24.547], [-9.664, -22.126, 24.547], [-9.081, -25.614, 24.547], [-13.742, -13.987, 24.547], [-13.159, -17.475, 24.547], [-12.577, -20.964, 24.547], [-11.994, -24.452, 24.547], [-7.973, -11.075, 27.246], [-10.303, -13.4, 27.246], [-9.72, -16.888, 27.246], [-9.138, -20.377, 27.246], [-8.555, -23.865, 27.246], [-13.216, -12.237, 27.246], [-12.633, -15.726, 27.246], [-12.051, -19.214, 27.246], [-11.468, -22.702, 27.246], [-10.886, -26.19, 27.246], [-7.39, -14.563, 27.246], [-6.807, -18.051, 27.246], [-6.225, -21.539, 27.246], [-13.799, -25.028, 27.246]]}, "structure_relaxed_by_DFT": {"cell_angstrom": [[-8.156, 0.0, 0.0], [0.0, -16.279, 0.0], [0.0, 0.0, 32.746]], "elements": ["O", "O", "O", "O", "O", "O", "O", "O", "Hf", "Hf", "Hf", "Hf", "Hf", "Hf", "Hf", "Hf", "O", "O", "O", "O", "O", "O", "O", "O", "Sr", "Sr", "Sr", "Sr", "O", "O", "O", "O", "O", "O", "O", "O", "Sr", "Sr", "Sr", "Sr", "O", "O", "O", "O", "O", "O", "O", "O", "Hf", "Hf", "Hf", "Hf", "Hf", "Hf", "Hf", "Hf", "O", "O", "O", "O", "O", "O", "O", "O", "Sr", "Sr", "Sr", "Sr", "O", "O", "O", "O", "O", "O", "O", "O", "Sr", "Sr", "Sr", "Sr", "O", "O", "O", "O", "O", "O", "O", "O", "Hf", "Hf", "Hf", "Hf", "Hf", "Hf", "Hf", "Hf", "O", "O", "O", "O", "O", "O", "O", "O", "Sr", "Sr", "Sr", "Sr", "O", "O", "O", "O", "O", "O", "O", "O", "Sr", "Sr", "Sr", "Sr", "In", "In", "In", "In", "In", "In", "In", "In", "In", "In", "In", "In", "In", "In", "In", "In", "In", "In", "In", "In", "In", "In", "In", "In", "In", "In", "In", "In", "In", "In", "In", "In", "In", "In", "In", "In", "In", "In", "In", "In", "In", "In", "In", "In", "In", "In", "In", "In", "In", "In", "In", "In", "In", "In", "In", "In"], "positions_angstrom": [[-6.122, -6.101, 5.5], [-6.122, -14.24, 5.5], [-4.033, -4.011, 5.71], [-4.033, -12.15, 5.71], [-4.033, -0.052, 5.711], [-4.033, -8.192, 5.711], [-1.865, -2.032, 5.634], [-1.865, -10.171, 5.634], [-6.05, -8.076, 5.914], [-6.05, -16.215, 5.914], [-2.015, -8.168, 5.94], [-2.015, -0.028, 5.94], [-2.015, -4.036, 5.939], [-2.015, -12.176, 5.939], [-6.05, -4.127, 5.914], [-6.05, -12.266, 5.914], [-2.011, -6.102, 6.118], [-2.011, -14.241, 6.118], [-8.111, -8.092, 6.132], [-8.111, -16.231, 6.132], [-8.111, -4.111, 6.132], [-8.111, -12.25, 6.132], [-6.13, -2.032, 6.062], [-6.13, -10.171, 6.062], [-4.105, -2.033, 7.646], [-4.105, -10.172, 7.646], [-8.143, -2.033, 7.68], [-8.143, -10.172, 7.68], [-5.843, -4.383, 7.849], [-5.843, -12.522, 7.849], [-5.844, -7.82, 7.849], [-5.844, -15.959, 7.849], [-2.254, -0.288, 7.866], [-2.254, -8.427, 7.866], [-2.255, -3.78, 7.866], [-2.255, -11.919, 7.866], [-8.049, -6.101, 7.774], [-8.049, -14.241, 7.774], [-3.907, -6.102, 7.86], [-3.907, -14.242, 7.86], [-1.764, -6.104, 9.518], [-1.764, -14.243, 9.518], [-8.105, -3.754, 9.659], [-8.105, -11.894, 9.659], [-8.106, -0.316, 9.66], [-8.106, -8.455, 9.66], [-5.722, -2.034, 9.631], [-5.722, -10.173, 9.631], [-1.977, -8.132, 9.923], [-1.977, -16.271, 9.923], [-6.075, -8.134, 9.916], [-6.075, -16.273, 9.916], [-6.074, -4.074, 9.916], [-6.074, -12.213, 9.916], [-1.978, -4.076, 9.923], [-1.978, -12.216, 9.923], [-6.416, -6.104, 10.115], [-6.416, -14.244, 10.115], [-4.029, -7.838, 10.154], [-4.029, -15.977, 10.154], [-4.029, -4.371, 10.154], [-4.029, -12.51, 10.154], [-2.215, -2.035, 10.237], [-2.215, -10.174, 10.237], [-0.022, -2.035, 11.774], [-0.028, -10.175, 11.786], [-4.147, -2.024, 11.815], [-4.144, -10.179, 11.834], [-1.74, -4.388, 11.932], [-1.724, -12.507, 11.952], [-1.732, -7.832, 11.946], [-1.74, -15.958, 11.939], [-6.301, -0.316, 11.925], [-6.289, -8.441, 11.957], [-6.319, -3.781, 11.944], [-6.3, -11.898, 11.957], [-3.91, -6.098, 11.992], [-3.907, -14.251, 11.988], [-8.025, -6.095, 12.051], [-8.006, -14.244, 12.061], [-5.809, -6.101, 13.709], [-5.801, -14.239, 13.649], [-4.043, -3.732, 13.722], [-4.009, -11.866, 13.771], [-4.012, -0.335, 13.748], [-4.009, -8.476, 13.773], [-1.601, -2.026, 13.72], [-1.613, -10.175, 13.758], [-6.044, -8.153, 14.016], [-6.064, -0.022, 14.004], [-6.066, -4.042, 13.991], [-6.04, -12.209, 14.023], [-1.975, -8.132, 14.001], [-1.971, -16.284, 13.985], [-2.011, -4.054, 14.005], [-1.978, -12.229, 14.01], [-2.342, -6.103, 14.18], [-2.356, -14.246, 14.176], [-8.082, -7.829, 14.216], [-8.098, -15.931, 14.185], [-8.106, -4.376, 14.218], [-8.084, -12.526, 14.262], [-6.355, -2.042, 14.349], [-6.294, -10.176, 14.398], [-4.131, -1.991, 15.859], [-4.046, -10.15, 15.844], [-0.211, -2.121, 15.898], [-0.16, -10.207, 15.852], [-5.844, -4.353, 16.048], [-5.801, -12.578, 16.052], [-5.812, -7.797, 16.055], [-5.822, -15.966, 15.964], [-2.158, -0.301, 16.029], [-2.131, -8.419, 16.04], [-2.236, -3.73, 15.976], [-2.15, -11.872, 16.042], [-7.851, -6.083, 15.956], [-7.768, -14.324, 16.033], [-3.978, -6.034, 16.009], [-4.019, -14.362, 15.971], [-8.05, -10.618, 19.229], [-10.474, -12.31, 18.275], [-10.272, -16.561, 18.337], [-8.58, -21.388, 19.181], [-9.826, -24.304, 18.286], [-13.837, -12.446, 18.381], [-13.043, -15.466, 19.172], [-10.944, -19.54, 18.816], [-12.134, -22.434, 19.398], [-12.082, -26.119, 19.294], [-8.371, -14.328, 19.384], [-7.281, -17.534, 19.115], [-5.895, -20.171, 18.295], [-14.383, -24.352, 18.313], [-6.997, -13.151, 21.748], [-9.518, -15.896, 21.694], [-8.563, -18.897, 21.587], [-8.203, -22.683, 21.744], [-7.423, -25.686, 21.776], [-12.009, -14.058, 21.675], [-11.823, -17.954, 21.566], [-10.866, -20.991, 21.769], [-10.467, -24.857, 21.649], [-9.815, -11.832, 21.676], [-6.288, -16.309, 21.791], [-14.013, -20.382, 21.612], [-13.332, -23.62, 21.801], [-12.94, -27.362, 21.76], [-6.164, -10.505, 24.42], [-8.495, -12.831, 24.42], [-7.912, -16.319, 24.42], [-7.33, -19.808, 24.42], [-6.747, -23.296, 24.42], [-11.408, -11.668, 24.42], [-10.825, -15.156, 24.42], [-10.243, -18.645, 24.42], [-9.66, -22.133, 24.42], [-9.078, -25.621, 24.42], [-13.738, -13.994, 24.42], [-13.156, -17.482, 24.42], [-12.573, -20.97, 24.42], [-11.99, -24.458, 24.42], [-7.969, -11.081, 27.119], [-10.299, -13.407, 27.119], [-9.717, -16.895, 27.119], [-9.134, -20.383, 27.119], [-8.552, -23.872, 27.119], [-13.212, -12.244, 27.119], [-12.63, -15.732, 27.119], [-12.047, -19.221, 27.119], [-11.464, -22.709, 27.119], [-10.882, -26.197, 27.119], [-7.386, -14.57, 27.119], [-6.804, -18.058, 27.119], [-6.221, -21.546, 27.119], [-13.795, -25.034, 27.119]]}, "notes_on_the_results": {"warnings": ["The first layer's atoms have moved sideways against one another by 0.9 Å in rms, so that layer has turned or rearranged under the rest of the film, and the results are for that structure. In PET-MAD this placing takes 0.53 J/m² to part, against a median of 0.51 for all 16."]}, "run_times": ["search of a film's placings with PET-MAD (176 atoms): 268 s on 16 vCPUs (AMD EPYC).", "r²SCAN+rVV10 relaxation of a slab, 6 runs (56 to 176 atoms): 44 to 2,133 s each on 16 vCPUs (AMD EPYC, Intel Xeon).", "r²SCAN+rVV10 levels of a slab (176 atoms): 217 s on 16 vCPUs (AMD EPYC)."]}